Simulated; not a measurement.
{"material": "amorphous SiO₂/largely crystalline HfO₂ with an oxide layer of 50% Ge and 50% Li, at 3.6×10¹⁴ cations/cm²", "family": "thinner and thicker dipole layers between amorphous silica and largely crystalline hafnia", "design": {"dopant": "Li", "codopant": "Ge", "share": 50, "cations": 4}, "added_cations_1e14_per_cm2": {"Ge": 1.81, "Li": 1.81}, "method": "Learned potentials made this structure. NEP89 quenched the two films, and PET-MAD relaxed them, and then, with every mass set to 25 u, melted the middle of the stack at 5000 K, held it at 3200 K for 4.5 ps, cooled it to 1400 K in 9 ps and then to 100 K, and relaxed it. r²SCAN at 500 eV (PAW, Γ point, dipole correction) then relaxed it for up to 12 steps, towards 0.12 eV/Å. Atoms tagged 0 stayed where the potentials put them, and those tagged 2 moved as one body. The undoped stacks' and crystalline oxides' values were calculated beforehand in the DFT code, with the same PAW files. A threshold shift is the vacuum step of a blank, which is the same stack with a layer of HfO₂, less this stack's. The blank's layer has as many cations as this one. What HSE06 adds to the blank is taken from a blank with eight. No cell was tested for whether bonds still join the silica to the hafnia.", "check_against_measurements": "At this dose the method failed its check. With La, Al and Y, mean shifts from the blank were 0.165 V off, where predicting no shift gives 0.166, though the three came out in the measured order. From the stack with no layer, which wasn't the check's zero, they were 0.05 V off. The measured values were interpolated or scaled from other doses, and the other elements and quantities are unchecked at this one. No measured shift was compared for Ge. No measured shift was compared for Li.", "limits": "There is no silicon channel, gate metal or fixed charge, and the layer was put at the interface by hand. The potentials have no explicit long-range electrostatics. PET-MAD's energies favour large dipoles more than r²SCAN's do, so it probably exaggerates differences between layers. The slab's free faces can set its gap. The melt's height is fixed by an assumed volume for each oxide, which the added thickness mostly repeats.", "note": "This is one small glass. Its step scatters from glass to glass by 0.6 to 1.2 V, depending on the layer, so only the mean of many is a prediction. A state's shares are as the DFT code divides it among the atoms, and another division would give other shares.", "zero_of_the_shifts": "The blank only adds HfO₂ to HfO₂, which should shift nothing, yet its vacuum step lies 0.21 ± 0.05 V from that of the stack with no layer, for an unknown cause. So the zero of these shifts is unsure by about that much, and those from the blank were mostly more negative than the measured ones.", "threshold_shift_of_all_cells_V": {"mean": -0.476, "standard_error": 0.076, "cells": 126, "mean_from_the_stack_with_no_layer": -0.257}, "r2SCAN": {"vacuum_step_hafnia_less_silica_eV": -0.759, "slab_gap_eV": 4.416, "highest_filled_state_shares": {"O": 0.95, "Si": 0.0, "Hf": 0.05, "Ge": 0.0, "Li": 0.0}, "lowest_empty_state_shares": {"O": 0.46, "Si": 0.03, "Hf": 0.46, "Ge": 0.04, "Li": 0.0}, "threshold_shift_V": -0.229, "largest_force_left_eV_per_angstrom": 0.078, "dopants": {"Ge": {"effective_coordination_number": 3.97, "oxygen_bond_angstrom": 1.741, "share_of_its_oxygens_on_Si": 0.43, "share_of_its_oxygens_on_Hf": 0.43}, "Li": {"effective_coordination_number": 3.17, "oxygen_bond_angstrom": 1.96, "share_of_its_oxygens_on_Si": 0.14, "share_of_its_oxygens_on_Hf": 1.0}}, "Si_O_Si_bridges": 45, "oxygens_on_one_Si": 6, "O_O_bonds": 0}, "structure_from_the_learned_potentials": {"cell_angstrom": [10.5, 10.5, 27.0], "elements": "O O O O O O Si O O O O Si O Si O O O O O O Si Si O O O Si O O Si Si O O Si O O O Si Si O O O Si O Si O Si O O O O O Si Si Si O O Si Si O Si O Si O Si O O O Si O O O Si O O O Hf O O O Hf Hf Hf O O O Hf Hf O O O O O O O O O O O Hf O O Hf O Hf O Hf O O Hf Hf O O Hf O O Hf Hf Hf O O O O O Hf Hf Hf O O O O O O Hf O O O Hf Hf O O Hf Hf O O O Ge O O Li Li Ge O O", "tags": "100011010110110101000100011010111101001101001011100110001101101100100010121122221211212212122221111112212112212121122112222121111212211211122212111111111", "positions_angstrom": [[0.935, 7.79, 12.168], [0.661, 9.747, 8.029], [6.392, 0.08, 5.764], [7.056, 6.276, 7.654], [9.498, 1.728, 11.702], [6.514, 4.43, 9.419], [3.548, 4.322, 8.276], [0.982, 0.935, 13.181], [1.014, 5.761, 5.406], [2.16, 8.564, 9.918], [6.164, 7.236, 13.184], [2.032, 4.522, 5.705], [3.34, 6.805, 11.512], [6.559, 9.627, 9.898], [0.21, 8.219, 5.911], [8.783, 2.194, 9.307], [8.786, 9.761, 6.754], [3.562, 5.273, 9.557], [6.623, 9.384, 8.178], [3.448, 2.837, 8.923], [7.683, 5.137, 8.585], [1.914, 7.337, 10.936], [4.848, 4.446, 7.307], [6.923, 8.059, 5.829], [3.56, 4.6, 5.053], [10.194, 6.56, 9.372], [4.966, 4.429, 11.569], [0.083, 6.417, 7.818], [1.678, 9.976, 9.295], [8.781, 2.547, 7.778], [6.812, 8.177, 10.657], [2.433, 4.522, 12.059], [2.398, 1.292, 13.874], [6.238, 9.937, 13.286], [0.452, 0.403, 5.651], [0.977, 4.969, 14.305], [10.4, 6.648, 6.208], [6.131, 1.59, 6.332], [1.053, 6.159, 10.175], [8.704, 7.49, 12.426], [1.228, 3.154, 5.256], [2.382, 4.426, 13.704], [7.602, 1.926, 6.891], [0.953, 1.858, 6.217], [9.839, 8.017, 10.078], [5.069, 4.354, 5.7], [8.842, 5.708, 9.59], [5.208, 10.299, 10.674], [7.241, 2.894, 11.307], [2.431, 1.623, 6.827], [10.278, 2.245, 7.271], [0.136, 0.596, 11.849], [8.222, 1.744, 10.719], [3.51, 1.493, 8.019], [5.62, 2.829, 5.38], [5.017, 1.381, 7.485], [7.197, 7.172, 11.923], [6.483, 4.302, 11.034], [8.871, 6.285, 5.721], [3.6, 5.202, 11.182], [0.998, 0.379, 10.482], [7.275, 6.494, 6.062], [7.216, 5.598, 11.613], [9.923, 8.243, 11.712], [2.263, 4.556, 7.317], [8.531, 4.134, 7.647], [7.644, 0.251, 10.403], [10.399, 9.663, 6.584], [6.222, 5.468, 5.308], [3.064, 0.186, 8.828], [9.782, 9.769, 12.139], [7.186, 9.444, 6.643], [2.32, 0.901, 15.506], [4.018, 9.998, 21.934], [0.516, 8.987, 18.202], [9.26, 7.884, 17.826], [9.254, 2.351, 19.933], [7.514, 7.558, 21.889], [7.52, 10.0, 21.937], [5.765, 3.599, 21.517], [5.675, 2.435, 17.761], [7.516, 0.94, 20.412], [4.083, 3.707, 18.186], [7.975, 1.444, 15.34], [4.015, 2.305, 21.884], [0.618, 10.348, 16.749], [4.02, 6.185, 20.411], [9.267, 10.321, 20.123], [7.507, 8.916, 18.06], [4.014, 4.748, 21.942], [4.257, 8.874, 17.722], [2.26, 2.345, 19.932], [0.52, 4.744, 21.947], [9.262, 7.599, 19.931], [5.769, 10.322, 20.12], [7.326, 1.118, 18.22], [9.352, 9.624, 16.34], [3.482, 0.39, 13.041], [2.427, 2.526, 17.911], [7.639, 6.414, 18.258], [9.592, 4.113, 16.796], [5.769, 8.85, 21.509], [5.763, 2.348, 19.929], [4.001, 5.054, 16.507], [7.515, 4.749, 21.946], [7.822, 5.113, 16.456], [2.667, 2.846, 13.917], [0.51, 2.302, 21.887], [9.264, 3.599, 21.521], [5.906, 7.588, 17.768], [5.768, 5.069, 20.127], [3.829, 1.074, 18.051], [7.517, 6.188, 20.417], [4.013, 6.418, 18.271], [2.109, 9.116, 16.346], [2.27, 8.847, 21.51], [0.521, 6.182, 20.414], [7.48, 10.47, 16.583], [3.594, 5.231, 14.431], [2.276, 7.594, 19.925], [7.509, 2.306, 21.89], [4.024, 7.555, 21.882], [9.268, 5.072, 20.134], [2.301, 7.713, 17.845], [4.016, 0.936, 20.409], [0.514, 5.342, 16.241], [2.378, 6.502, 16.269], [4.119, 8.704, 14.734], [0.583, 6.419, 18.208], [0.525, 7.553, 21.881], [5.584, 0.834, 16.117], [2.268, 5.067, 20.124], [9.268, 8.851, 21.514], [5.793, 6.096, 16.389], [7.123, 3.743, 17.707], [0.518, 9.994, 21.94], [6.494, 2.558, 14.654], [3.936, 10.118, 16.24], [2.025, 3.974, 16.668], [2.265, 10.319, 20.121], [0.516, 0.934, 20.414], [2.266, 3.598, 21.517], [9.324, 6.66, 16.19], [5.769, 7.597, 19.925], [5.09, 3.316, 15.928], [5.781, 8.546, 14.237], [5.612, 1.987, 12.962], [7.404, 4.269, 14.711], [8.853, 2.932, 18.128], [2.964, 7.136, 14.522], [5.124, 0.441, 12.357], [6.499, 8.717, 15.836], [0.732, 1.317, 18.078]]}, "structure_after_r2SCAN": {"cell_angstrom": [10.5, 10.5, 27.0], "elements": "O O O O O O Si O O O O Si O Si O O O O O O Si Si O O O Si O O Si Si O O Si O O O Si Si O O O Si O Si O Si O O O O O Si Si Si O O Si Si O Si O Si O Si O O O Si O O O Si O O O Hf O O O Hf Hf Hf O O O Hf Hf O O O O O O O O O O O Hf O O Hf O Hf O Hf O O Hf Hf O O Hf O O Hf Hf Hf O O O O O Hf Hf Hf O O O O O O Hf O O O Hf Hf O O Hf Hf O O O Ge O O Li Li Ge O O", "tags": "100011010110110101000100011010111101001101001011100110001101101100100010121122221211212212122221111112212112212121122112222121111212211211122212111111111", "positions_angstrom": [[0.895, 7.768, 12.149], [0.661, 9.747, 8.029], [6.392, 0.08, 5.764], [7.056, 6.276, 7.654], [9.446, 1.614, 11.662], [6.531, 4.351, 9.375], [3.548, 4.322, 8.276], [0.818, 0.575, 13.227], [1.014, 5.761, 5.406], [2.186, 8.497, 9.904], [6.066, 6.868, 12.876], [2.032, 4.522, 5.705], [3.239, 6.654, 11.599], [6.56, 9.44, 9.852], [0.21, 8.219, 5.911], [8.728, 2.074, 9.275], [8.786, 9.761, 6.754], [3.611, 5.33, 9.506], [6.623, 9.384, 8.178], [3.448, 2.837, 8.923], [7.683, 5.137, 8.585], [1.889, 7.283, 10.938], [4.848, 4.446, 7.307], [6.923, 8.059, 5.829], [3.56, 4.6, 5.053], [10.197, 6.527, 9.361], [4.99, 4.393, 11.508], [0.083, 6.417, 7.818], [1.691, 9.926, 9.297], [8.781, 2.547, 7.778], [6.914, 7.963, 10.521], [2.41, 4.215, 11.736], [2.317, 0.89, 13.734], [6.059, 9.565, 13.094], [0.452, 0.403, 5.651], [0.864, 4.441, 13.928], [10.4, 6.648, 6.208], [6.131, 1.59, 6.332], [1.036, 6.107, 10.173], [8.701, 7.304, 12.393], [1.228, 3.154, 5.256], [2.298, 3.984, 13.358], [7.602, 1.926, 6.891], [0.953, 1.858, 6.217], [9.839, 7.98, 10.045], [5.069, 4.354, 5.7], [8.843, 5.698, 9.573], [5.105, 9.909, 10.501], [7.161, 2.721, 11.265], [2.431, 1.623, 6.827], [10.278, 2.245, 7.271], [0.018, 0.43, 11.832], [8.164, 1.603, 10.681], [3.51, 1.493, 8.019], [5.62, 2.829, 5.38], [5.017, 1.381, 7.485], [7.254, 6.926, 11.774], [6.491, 4.158, 10.987], [8.871, 6.285, 5.721], [3.598, 5.103, 11.117], [0.963, 0.251, 10.512], [7.275, 6.494, 6.062], [7.39, 5.347, 11.541], [9.866, 8.142, 11.684], [2.263, 4.556, 7.317], [8.531, 4.134, 7.647], [7.541, 0.126, 10.417], [10.399, 9.663, 6.584], [6.222, 5.468, 5.308], [3.064, 0.186, 8.828], [9.583, 9.649, 12.069], [7.186, 9.444, 6.643], [2.321, 0.562, 15.376], [3.898, 9.325, 21.527], [0.377, 8.371, 17.806], [9.122, 7.256, 17.44], [9.135, 1.678, 19.526], [7.394, 6.884, 21.482], [7.4, 9.327, 21.53], [5.646, 2.926, 21.11], [5.568, 1.826, 17.392], [7.397, 0.267, 20.005], [3.948, 3.051, 17.8], [7.875, 0.849, 14.954], [3.896, 1.632, 21.477], [0.446, 9.745, 16.388], [3.901, 5.512, 20.004], [9.148, 9.648, 19.716], [7.39, 8.29, 17.686], [3.895, 4.075, 21.535], [4.11, 8.234, 17.39], [2.141, 1.672, 19.524], [0.401, 4.072, 21.539], [9.142, 6.926, 19.524], [5.65, 9.649, 19.712], [7.231, 0.492, 17.833], [9.211, 8.98, 15.945], [3.298, -0.086, 12.861], [2.309, 1.872, 17.47], [7.519, 5.779, 17.853], [9.477, 3.502, 16.39], [5.65, 8.177, 21.102], [5.643, 1.675, 19.522], [3.883, 4.462, 16.154], [7.396, 4.076, 21.539], [7.716, 4.508, 16.064], [2.629, 2.414, 13.533], [0.391, 1.63, 21.48], [9.144, 2.926, 21.114], [5.789, 6.975, 17.392], [5.649, 4.396, 19.72], [3.75, 0.423, 17.729], [7.397, 5.515, 20.01], [3.87, 5.773, 17.867], [2.001, 8.626, 15.987], [2.151, 8.174, 21.102], [0.401, 5.509, 20.007], [7.373, 9.88, 16.196], [3.501, 4.771, 14.1], [2.157, 6.921, 19.518], [7.39, 1.633, 21.482], [3.904, 6.882, 21.475], [9.149, 4.399, 19.727], [2.173, 7.131, 17.456], [3.897, 0.263, 20.002], [0.387, 4.761, 15.873], [2.22, 5.964, 15.883], [3.923, 8.205, 14.401], [0.449, 5.796, 17.812], [0.406, 6.88, 21.474], [5.481, 0.284, 15.77], [2.149, 4.394, 19.717], [9.148, 8.178, 21.107], [5.679, 5.502, 16.011], [7.024, 3.102, 17.284], [0.399, 9.321, 21.533], [6.396, 2.003, 14.305], [3.835, 9.57, 15.993], [1.897, 3.408, 16.33], [2.146, 9.646, 19.713], [0.396, 0.262, 20.007], [2.147, 2.925, 21.11], [9.19, 6.056, 15.789], [5.65, 6.924, 19.518], [4.969, 2.748, 15.554], [5.572, 8.11, 13.933], [5.399, 1.603, 12.62], [7.288, 3.705, 14.309], [8.744, 2.267, 17.7], [2.827, 6.65, 14.178], [4.924, 0.031, 12.152], [6.295, 8.174, 15.525], [0.583, 0.697, 17.71]]}, "run_times": ["melt and quench of 2 cells with the learned potential PET-MAD, 64 runs (153 atoms): 1,897 to 5,195 s each on 4 vCPUs (AMD EPYC, Intel Xeon).", "r²SCAN relaxation, 127 runs (153 atoms): 91 to 842 s each on 16 vCPUs (AMD EPYC, Intel Xeon).", "HSE06 single point, 4 runs (153 atoms): 380 to 517 s each on 16 vCPUs (AMD EPYC)."]}